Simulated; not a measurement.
{"material": "amorphous SiO₂/largely crystalline HfO₂ with an oxide layer of 75% La and 25% B", "family": "dipole layers between amorphous silica and largely crystalline hafnia", "design": {"dopant": "B", "codopant": "La", "share": 75}, "added_cations_1e14_per_cm2": {"B": 1.81, "La": 5.44}, "method": "Learned potentials made this structure. NEP89 quenched the two films, and PET-MAD relaxed them, and then, with every mass set to 25 u, melted the middle of the stack at 5000 K, held it at 3200 K for 4.5 ps, cooled it to 1400 K in 9 ps and then to 100 K, and relaxed it. r²SCAN at 500 eV (PAW, Γ point, dipole correction) then relaxed it for up to 12 steps, towards 0.12 eV/Å. Atoms tagged 0 stayed where the potentials put them, and those tagged 2 moved as one body. The undoped stacks' and crystalline oxides' values were calculated beforehand in the DFT code, with the same PAW files. A threshold shift is the vacuum step of a blank, which is the same stack with a layer of HfO₂, less this stack's.", "check_against_measurements": "This method missed its check: for six elements, differences between mean shifts were 0.32 V off, where 0.25 was allowed and predicting no change gives 0.44. That supports a large change's direction, and not its size. The other quantities are unchecked.", "limits": "There is no silicon channel, gate metal or fixed charge, and the layer was put at the interface by hand. The potentials have no explicit long-range electrostatics. PET-MAD's energies favour large dipoles more than r²SCAN's do, so it probably exaggerates differences between layers. The slab's free faces can set its gap. The melt's height is fixed by an assumed volume for each oxide, which the added thickness mostly repeats.", "note": "This is one small glass. Its step scatters from glass to glass by 0.6 to 1.2 V, depending on the layer, so only the mean of many is a prediction. A state's shares are as the DFT code divides it among the atoms, and another division would give other shares.", "zero_of_the_shifts": "The blank only adds HfO₂ to HfO₂, which should shift nothing, yet its vacuum step lies 0.26 ± 0.05 V from that of the stack with no layer, for an unknown cause. So the zero of these shifts is unsure by about that much, and those from the blank were mostly more negative than the measured ones.", "threshold_shift_of_all_cells_V": {"mean": -0.609, "standard_error": 0.068, "cells": 127, "mean_from_the_stack_with_no_layer": -0.345}, "r2SCAN": {"vacuum_step_hafnia_less_silica_eV": -1.744, "slab_gap_eV": 3.924, "highest_filled_state_shares": {"O": 0.92, "Si": 0.0, "Hf": 0.02, "La": 0.04, "B": 0.01}, "lowest_empty_state_shares": {"O": 0.4, "Si": 0.0, "Hf": 0.59, "La": 0.02, "B": 0.0}, "threshold_shift_V": 0.151, "largest_force_left_eV_per_angstrom": 0.08, "dopants": {"B": {"effective_coordination_number": 3.0, "oxygen_bond_angstrom": 1.373, "share_of_its_oxygens_on_Si": 0.5, "share_of_its_oxygens_on_Hf": 0.33}, "La": {"effective_coordination_number": 5.36, "oxygen_bond_angstrom": 2.451, "share_of_its_oxygens_on_Si": 0.39, "share_of_its_oxygens_on_Hf": 0.68}}, "Si_O_Si_bridges": 42, "oxygens_on_one_Si": 12, "O_O_bonds": 0}, "structure_from_the_learned_potentials": {"cell_angstrom": [10.5, 10.5, 29.0], "elements": "O O O Si O Si O Si O O O Si Si O Si O Si O O Si O O O Si Si O O O Si Si O Si O Si O Si O Si O Si O O Si O Si O O O O Si O O O O O O O O O O Si O Si O Si O O O O O Si O O O O O Hf O Hf Hf Hf Hf O O O O Hf O O Hf O O Hf O O Hf O O Hf O O O Hf O O O O Hf O Hf Hf O O O Hf O Hf O Hf O Hf O O Hf O O O O O O O O O O Hf Hf O Hf O Hf O O Hf O La La B O La La O O O O La O O B O La O O O O", "tags": "00010110010111000001011011011100011010101001101101001010110000110101000111112111221121212222221222112111212122122211121211122221211211212212211211111111111111111111", "positions_angstrom": [[5.747, 2.725, 7.566], [1.735, 3.892, 5.597], [0.318, 4.396, 7.743], [6.445, 2.882, 9.017], [6.294, 5.914, 7.426], [6.201, 3.911, 11.706], [2.301, 6.247, 8.778], [0.259, 4.372, 6.116], [9.318, 0.576, 5.335], [2.179, 2.074, 11.67], [5.131, 6.697, 5.33], [9.282, 0.119, 11.131], [0.988, 5.234, 9.001], [10.303, 3.377, 11.988], [8.843, 1.992, 5.995], [10.344, 5.91, 5.713], [7.461, 5.685, 8.528], [9.013, 8.357, 5.975], [1.593, 8.544, 7.699], [5.183, 8.925, 11.635], [6.5, 4.325, 5.375], [6.19, 9.46, 8.73], [9.028, 2.992, 14.116], [5.953, 2.95, 5.976], [1.378, 7.601, 9.042], [3.909, 0.307, 15.768], [3.918, 0.04, 8.562], [1.37, 4.25, 10.223], [0.93, 8.533, 11.953], [4.613, 9.057, 8.767], [9.634, 3.344, 5.506], [9.035, 6.769, 6.177], [1.346, 0.962, 8.368], [2.664, 4.27, 14.44], [7.79, 3.554, 11.758], [6.416, 5.857, 5.796], [1.512, 8.453, 10.414], [2.049, 9.017, 6.217], [7.059, 1.435, 9.379], [10.226, 0.905, 8.398], [7.199, 6.53, 9.866], [4.352, 7.884, 7.668], [3.193, 3.701, 6.325], [0.087, 6.587, 9.347], [1.407, 3.446, 11.642], [0.735, 9.336, 5.359], [4.277, 8.529, 10.29], [1.939, 4.392, 12.924], [9.304, 1.963, 7.564], [6.757, 10.438, 9.888], [8.743, 6.346, 7.75], [9.842, 10.011, 7.672], [10.172, 9.576, 11.916], [4.4, 3.028, 5.412], [8.131, 9.786, 10.389], [3.531, 5.275, 6.806], [5.556, 3.303, 10.326], [5.547, 3.46, 13.089], [7.236, 1.981, 5.66], [2.794, 10.474, 6.324], [9.833, 9.723, 6.072], [7.792, 6.409, 5.222], [8.926, 2.705, 12.546], [8.725, 1.139, 12.252], [3.943, 6.858, 6.432], [9.961, 1.02, 9.978], [7.516, 4.09, 8.845], [1.89, 9.272, 13.01], [2.828, 7.73, 5.619], [3.059, 2.506, 7.447], [2.815, 0.906, 7.677], [5.743, 10.422, 11.178], [2.271, 8.057, 20.093], [8.2, 8.537, 15.332], [0.619, 2.304, 17.531], [8.73, 5.555, 19.724], [0.441, 5.664, 23.348], [2.25, 3.026, 20.156], [1.105, 9.521, 18.958], [0.023, 6.484, 19.717], [2.192, 8.329, 22.243], [7.44, 5.665, 23.348], [2.246, 0.576, 19.553], [7.841, 4.727, 17.377], [7.441, 6.918, 21.764], [5.612, 8.219, 20.062], [9.19, 8.328, 22.246], [5.889, 5.667, 19.432], [7.438, 4.194, 21.96], [5.687, 3.078, 22.25], [0.439, 9.444, 21.96], [9.188, 4.517, 23.775], [7.441, 0.413, 23.354], [7.438, 1.667, 21.772], [3.723, 2.222, 17.633], [0.44, 0.412, 23.354], [5.695, 9.766, 23.775], [2.19, 4.515, 23.778], [2.147, 1.402, 16.404], [2.085, 7.77, 15.582], [7.443, 9.446, 21.957], [6.102, 2.848, 15.83], [5.405, 1.204, 16.809], [8.799, 0.201, 16.082], [5.685, 1.71, 23.726], [9.141, 2.889, 20.034], [2.188, 6.958, 23.716], [0.542, 2.094, 19.536], [5.69, 6.96, 23.718], [3.939, 5.665, 23.346], [7.369, 3.973, 19.172], [3.936, 4.192, 21.958], [9.188, 9.764, 23.778], [9.192, 1.708, 23.726], [5.911, 4.543, 14.8], [7.4, 2.149, 18.111], [1.443, 6.366, 16.885], [2.187, 1.705, 23.729], [7.37, 7.12, 19.621], [5.687, 4.519, 23.772], [4.134, 6.934, 19.583], [7.793, 5.324, 14.54], [1.054, 5.279, 18.613], [2.188, 3.075, 22.253], [0.44, 6.917, 21.763], [3.94, 6.918, 21.763], [2.192, 9.763, 23.773], [0.396, 7.736, 18.158], [9.192, 6.958, 23.72], [9.146, 8.155, 20.178], [5.905, 6.448, 15.801], [0.44, 1.665, 21.771], [1.199, 0.791, 14.771], [3.395, 6.862, 17.784], [9.188, 3.077, 22.252], [3.949, 1.804, 19.594], [3.937, 1.666, 21.771], [5.693, 8.329, 22.244], [3.965, 5.214, 14.576], [3.942, 0.412, 23.353], [3.944, 9.445, 21.96], [5.692, 2.957, 20.105], [7.914, 6.614, 16.233], [0.44, 4.192, 21.961], [0.255, 9.219, 15.08], [7.646, 0.47, 19.606], [6.546, 6.624, 11.057], [4.56, 9.082, 13.097], [10.12, 5.426, 13.813], [4.342, 8.108, 15.395], [9.998, 6.505, 15.921], [1.475, 10.082, 17.126], [0.34, 7.208, 12.659], [6.052, 5.535, 11.704], [8.901, 2.574, 16.337], [6.491, 10.055, 16.176], [2.939, 2.738, 14.854], [7.812, 9.757, 15.871], [6.384, 7.834, 11.648], [3.121, 0.736, 13.252], [5.349, 0.523, 18.785], [1.487, 4.865, 15.423], [10.074, 0.273, 19.342], [7.575, 7.769, 17.839]]}, "structure_after_r2SCAN": {"cell_angstrom": [10.5, 10.5, 29.0], "elements": "O O O Si O Si O Si O O O Si Si O Si O Si O O Si O O O Si Si O O O Si Si O Si O Si O Si O Si O Si O O Si O Si O O O O Si O O O O O O O O O O Si O Si O Si O O O O O Si O O O O O Hf O Hf Hf Hf Hf O O O O Hf O O Hf O O Hf O O Hf O O Hf O O O Hf O O O O Hf O Hf Hf O O O Hf O Hf O Hf O Hf O O Hf O O O O O O O O O O Hf Hf O Hf O Hf O O Hf O La La B O La La O O O O La O O B O La O O O O", "tags": "00010110010111000001011011011100011010101001101101001010110000110101000111112111221121212222221222112111212122122211121211122221211211212212211211111111111111111111", "positions_angstrom": [[5.747, 2.725, 7.566], [1.735, 3.892, 5.597], [0.318, 4.396, 7.743], [6.442, 2.878, 9.002], [6.294, 5.914, 7.426], [5.86, 3.934, 11.591], [2.297, 6.267, 8.779], [0.259, 4.372, 6.116], [9.318, 0.576, 5.335], [1.827, 2.075, 11.609], [5.131, 6.697, 5.33], [9.262, 0.131, 11.095], [0.969, 5.268, 8.966], [9.914, 3.386, 11.577], [8.843, 1.992, 5.995], [10.344, 5.91, 5.713], [7.461, 5.685, 8.528], [9.013, 8.357, 5.975], [1.593, 8.544, 7.699], [5.18, 8.968, 11.577], [6.5, 4.325, 5.375], [6.214, 9.48, 8.65], [8.948, 3.049, 13.916], [5.953, 2.95, 5.976], [1.364, 7.615, 9.03], [3.344, 0.337, 15.569], [3.918, 0.04, 8.562], [1.317, 4.264, 10.153], [0.826, 8.478, 11.918], [4.637, 9.073, 8.728], [9.634, 3.344, 5.506], [9.035, 6.769, 6.177], [1.346, 0.962, 8.368], [2.065, 4.306, 14.312], [7.412, 3.503, 11.794], [6.416, 5.857, 5.796], [1.45, 8.482, 10.395], [2.049, 9.017, 6.217], [7.098, 1.449, 9.373], [10.226, 0.905, 8.398], [7.2, 6.535, 9.869], [4.352, 7.884, 7.668], [3.193, 3.701, 6.325], [0.067, 6.616, 9.305], [1.052, 3.44, 11.511], [0.735, 9.336, 5.359], [4.3, 8.535, 10.237], [1.377, 4.42, 12.81], [9.304, 1.963, 7.564], [6.819, 10.422, 9.82], [8.743, 6.346, 7.75], [9.842, 10.011, 7.672], [10.236, 9.728, 11.974], [4.4, 3.028, 5.412], [8.196, 9.732, 10.298], [3.531, 5.275, 6.806], [5.389, 3.285, 10.173], [4.991, 3.551, 12.872], [7.236, 1.981, 5.66], [2.794, 10.474, 6.324], [9.833, 9.723, 6.072], [7.792, 6.409, 5.222], [8.681, 2.697, 12.381], [8.529, 1.114, 12.147], [3.943, 6.858, 6.432], [9.962, 1.031, 9.969], [7.516, 4.09, 8.845], [1.874, 8.984, 13.025], [2.828, 7.73, 5.619], [3.059, 2.506, 7.447], [2.815, 0.906, 7.677], [5.822, 10.411, 11.107], [1.502, 8.197, 19.816], [7.607, 8.68, 15.138], [-0.068, 2.382, 17.209], [7.958, 5.658, 19.496], [-0.326, 5.787, 23.059], [1.501, 3.14, 19.871], [0.354, 9.621, 18.665], [-0.766, 6.597, 19.458], [1.425, 8.451, 21.954], [6.673, 5.787, 23.059], [1.484, 0.701, 19.232], [7.043, 4.829, 17.161], [6.675, 7.04, 21.475], [4.87, 8.329, 19.775], [8.423, 8.45, 21.957], [5.092, 5.772, 19.185], [6.672, 4.316, 21.671], [4.92, 3.2, 21.961], [-0.327, 9.566, 21.671], [8.422, 4.639, 23.486], [6.675, 0.535, 23.065], [6.671, 1.789, 21.483], [3.058, 2.322, 17.368], [-0.326, 0.534, 23.065], [4.928, 9.888, 23.486], [1.423, 4.637, 23.489], [1.519, 1.444, 16.162], [1.316, 7.75, 15.403], [6.676, 9.568, 21.668], [5.519, 2.853, 15.561], [4.788, 1.276, 16.637], [8.347, 0.368, 15.672], [4.918, 1.832, 23.437], [8.418, 3.018, 19.746], [1.422, 7.08, 23.427], [-0.198, 2.218, 19.212], [4.923, 7.082, 23.429], [3.172, 5.787, 23.057], [6.624, 4.029, 18.941], [3.17, 4.314, 21.669], [8.421, 9.886, 23.489], [8.425, 1.83, 23.437], [5.295, 4.58, 14.609], [6.657, 2.222, 17.893], [0.711, 6.363, 16.709], [1.421, 1.827, 23.44], [6.592, 7.188, 19.339], [4.921, 4.642, 23.483], [3.4, 6.999, 19.33], [7.22, 5.163, 14.399], [0.204, 5.304, 18.422], [1.421, 3.197, 21.964], [-0.327, 7.039, 21.474], [3.174, 7.04, 21.474], [1.426, 9.885, 23.484], [-0.347, 7.805, 17.889], [8.426, 7.08, 23.431], [8.342, 8.299, 19.888], [5.314, 6.567, 15.384], [-0.327, 1.787, 21.482], [0.796, 0.77, 14.446], [2.617, 6.779, 17.573], [8.421, 3.199, 21.963], [3.198, 1.916, 19.326], [3.17, 1.788, 21.482], [4.926, 8.451, 21.955], [3.33, 5.309, 14.403], [3.176, 0.534, 23.064], [3.178, 9.567, 21.67], [4.9, 3.107, 19.831], [7.254, 6.736, 15.942], [-0.327, 4.314, 21.672], [-0.348, 9.308, 14.795], [6.928, 0.445, 19.305], [6.436, 6.631, 10.993], [4.447, 9.207, 12.963], [9.573, 5.472, 13.586], [3.51, 7.974, 14.871], [9.31, 6.489, 15.658], [0.787, 10.142, 16.841], [-0.018, 7.233, 12.466], [5.794, 5.56, 11.527], [8.167, 2.766, 16.068], [6.108, 10.302, 16.201], [2.424, 2.792, 14.686], [7.327, 9.94, 15.664], [6.335, 7.821, 11.655], [2.803, 0.759, 13.144], [4.61, 0.607, 18.607], [0.866, 4.858, 15.277], [9.323, 0.388, 18.996], [6.886, 7.802, 17.562]]}, "run_times": ["melt and quench of 2 cells with the learned potential PET-MAD, 64 runs (164 atoms): 2,073 to 5,187 s each on 4 vCPUs (AMD EPYC, Intel Xeon).", "r²SCAN relaxation, 127 runs (164 atoms): 141 to 1,256 s each on 16 vCPUs (AMD EPYC, Intel Xeon).", "HSE06 single point, 4 runs (164 atoms): 614 to 1,033 s each on 16 vCPUs (Intel Xeon)."]}